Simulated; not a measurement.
{"formula": "LiNp2MoO8", "space_group": "Cmmm", "property": "refractive index and optical absorption", "method": {"name": "r²SCAN by independent particles, moved to HSE06's gap, without excitons, local fields, phonons or spin–orbit coupling", "program": "dft", "known_error": "In our test on PbTe, whose gap spin–orbit coupling nearly closes, this method falsely made it a solar cell of 28% efficiency."}, "notes": ["Spin–orbit coupling, which is left out, splits a partly filled f shell, and may change the gap and this spectrum markedly.", "The onsets share the error of HSE06's gap. We have no test on such magnets, and in our tests on four magnetic dioxides of actinides HSE06 missed the measured gap by 0.3 eV on average.", "The remaining notes are on the crystal's structure and ground state.", "A partly filled 5f shell has several states in r²SCAN, and a calculation can end in one that is up to 0.1 eV per atom above the lowest, with another gap and another ranking of the magnetic orders.", "The ground state's moments on neptunium are the spins alone, without the orbital moments that spin–orbit coupling brings. The real moments on neptunium, and their order, may be quite different, or they may vanish.", "r²SCAN puts the filled 5f levels of neptunium too high and the empty ones too low, so the real gap may be much wider than r²SCAN's, as it was by 1.5 to 2 eV in our tests of three dioxides.", "The ground state's two gaps alone don't show whether spin–orbit coupling has inverted the bands.", "With spin–orbit coupling a gap in r²SCAN is usually too narrow, unless the bands are inverted, so it needn't be nearer the real one than the gap without.", "r²SCAN can choose the wrong magnetic order, or give one to a crystal that really has none."], "caution": "Some of these results are doubtful; see the notes after them.", "values": {"refractive_index_at_long_wavelengths": 2.85, "electronic_permittivity": 8.13, "refractive_index_at_589_nm": 2.72, "refractive_index_at_589_nm_by_polarisation": {"along a": 3.31, "along b": 2.63, "along c": 2.15}, "birefringence_at_long_wavelengths": 1.143, "birefringence_at_589_nm": 1.164, "abbe_number": null, "onset_of_direct_absorption_at_1_per_μm_eV": 1.16, "onset_above_band_gap_eV": 0.0, "onset_of_direct_absorption_at_10_per_μm_eV": 1.28, "direct_absorption_at_589_nm_per_μm": 8.1, "efficiency_of_an_ideal_solar_cell_0.5_μm_thick_by_direct_absorption_percent": 32.4}, "structure": {"cell": {"a": 6.954, "b": 6.692, "c": 6.878}, "sites": [["Li", "2a", 0, 0, 0], ["Np", "4l", 0, 0.5, 0.2459], ["Mo", "2d", 0, 0, 0.5], ["O", "4i", 0, 0.3074, 0], ["O", "4j", 0, 0.2949, 0.5], ["O", "8o", 0.1859, 0, 0.2988]], "relaxed_in": "r²SCAN", "starting_structure": "a calculated one from the Alexandria database"}, "ground_state": {"method": "r²SCAN", "program": "dft", "energy_above_hull_meV_per_atom": 159, "magnetic_order": "antiferromagnetic"}, "notes_on_the_results": {"notes": ["Spin–orbit coupling takes much of r²SCAN's gap, so this spectrum, which lacks it, may be far from the real one.", "Every transition is moved up by 0.86 eV, which makes the least direct gap 1.16 eV, as in HSE06. That is also its band gap.", "The transition across r²SCAN's least direct gap is weak: its Kane energy 2|p|²/m is 0.07 eV, as a mean over polarisations (0.00 along a, 0.00 along b and 0.22 along c). No transition at that point up to 3.0 eV higher has a mean Kane energy of 1 eV.", "Some polarisation reaches 1 per μm at 1.16 eV, and at 1.28 eV all of them do, a spread of 0.12 eV. By axis, it is first reached at 1.24 eV along a, 1.27 eV along b and 1.16 eV along c.", "Up to 8 eV, the mean ε₂, smoothed by 0.1 eV, has peaks of 13 at 1.4 eV, 5.1 at 2.5 eV and 7.6 at 4.9 eV.", "Light of 589 nm lies above the direct gap, so the index there is the real part of a complex one, which we haven't tested and which can change fast with the wavelength. The mean index doesn't rise from 656 nm to 486, where it is 2.35 and 2.35, so it has no Abbe number.", "Sunlight (AM1.5G) offers 41.8 mA/cm² above the band gap of 1.16 eV, of which a film 500 nm thick on a mirror, with no reflection at its front, absorbs 40.5. With only the radiative loss of a perfect absorber with that gap, a film's efficiency would be 32.4%. That is as uncertain as the absorption near the edge.", "The shift exceeds the gap that it corrects, so the strength of the absorption near the edge is uncertain. Where that absorption is strong, the index is uncertain too, even at long wavelengths. In a magnet one shift for all transitions is crude, and those within an ion's own shell, which colour many such crystals, are missing. With Np, spin–orbit coupling could lower the edge by anything from almost nothing to about 1.2 eV, and no value from this spectrum is corrected for that. If p, d or f levels of Np form a band edge, spin–orbit coupling mixes them, which can brighten a weak or forbidden transition, though not one that parity forbids, and can shrink the spread between polarisations. r²SCAN misplaces the f levels of Np, so the transitions from or to them are unreliable.", "The order of its spins splits polarisations that the given structure makes alike, so the spread of the onsets is unsure, and the birefringence may owe something to that order."]}, "run_times": {"this_property": ["HSE06 single point with band energies, 2 runs (24 atoms, 30 k-points, bands at 8 k-points, spin-polarised): 17 to 20 min each on 16 vCPUs (Intel Xeon).", "PBEsol+U single point, 2 runs (24 atoms, 12 k-points, spin-polarised): 23 to 67 s each on 4 vCPUs (Intel Xeon).", "PBEsol+U single point (24 atoms, 12 k-points, spin-polarised): 4.9 min on 16 vCPUs (Intel Xeon).", "PBEsol+U search for the lowest filling of the orbitals (24 atoms, 12 k-points, spin-polarised, light settings): 3.8 min on 4 vCPUs (Intel Xeon).", "r²SCAN single point with independent-particle optics (24 atoms, 128 k-points, 128 empty bands, k·p interpolation between the k-points, spin-polarised): 25 min on 32 vCPUs (Intel Xeon).", "r²SCAN single point with independent-particle optics (24 atoms, 128 k-points, 1 k-point for the optics, 86 empty bands, spin-polarised): 9.8 min on 16 vCPUs (Intel Xeon).", "Together these used 27 vCPU-hours."]}}